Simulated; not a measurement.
{"formula": "LuCdSn", "space_group": "I4/mmm", "property": "plasma frequency and Fermi velocity", "method": {"name": "r²SCAN", "program": "The DFT code and BoltzTraP2 26.3.1", "known_error": "In our tests on 28 metals, its plasma frequencies missed the measured ones by 13% in the median and were mostly too high, most of all in the magnets Fe and FeSn, at 1.7 and 2.6 times the measured."}, "notes": ["BoltzTraP2 interpolated the bands from 335 irreducible k-points. The sums over the Fermi surface are at 300 K, without spin–orbit coupling. The plasma frequency is Drude's, unscreened. All electrons are taken to have one mean free path λ, which isn't calculated. Correlations that make electrons heavier are left out."], "structure": {"cell": {"a": 4.312, "c": 15.634}, "sites": [["Lu", "4e", 0, 0, 0.1631], ["Cd", "4c", 0, 0.5, 0], ["Sn", "4e", 0, 0, 0.3564]], "relaxed_in": "r²SCAN", "starting_structure": "a calculated one, made by putting other elements into a structure from the Materials Project or the Crystallography Open Database and relaxing it with the learned potential PET-OMat"}, "values": {"plasma_frequency_eV": 4.01, "rms_fermi_velocity_1e5_m_per_s": 7.87, "resistivity_times_mean_free_path_1e-16_ohm_m2": 24.7, "lowest_plasma_frequency_eV": 2.78, "highest_plasma_frequency_eV": 4.5, "resistivity_times_mean_free_path_along_best_axis_1e-16_ohm_m2": 19.7, "resistivity_times_mean_free_path_along_worst_axis_1e-16_ohm_m2": 50.3}, "ground_state": {"method": "r²SCAN", "program": "dft", "energy_above_hull_meV_per_atom": 1, "magnetic_order": "none"}, "notes_on_the_results": {"notes": ["The plasma frequency is 4.50 eV in the ab plane and 2.78 along c, with a root mean square of 4.01. On their own k-mesh, these sums have 0.24 states per eV and atom at the Fermi level.", "The resistivity times λ is 19.7 × 10⁻¹⁶ Ω m² in the ab plane and 50.3 along c, with a harmonic mean of 24.7."]}, "run_times": {"this_property": ["r²SCAN single point with band energies, 2 runs (6 atoms, 400 k-points): 14 s (bands at 60 k-points) and 18 s (bands at 161 k-points) on 4 vCPUs (Intel Xeon).", "r²SCAN single point with band energies, 3 runs (6 atoms, 400 k-points): from 9 s (bands at 335 k-points) to 16 s (bands at 320 k-points) on 16 vCPUs (Intel Xeon), summing to 39 s.", "BoltzTraP2, band interpolation and Boltzmann transport, 3 runs (6 atoms, 5 bands): from 5 s (60 irreducible k-points) to 7 s (335 irreducible k-points) on 4 vCPUs (AMD EPYC), summing to 18 s.", "Together these used 14 vCPU-minutes."]}}